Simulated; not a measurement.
{"formula": "La4Ti5Te3O24", "space_group": "P1", "property": "effective masses", "method": {"name": "r²SCAN without spin–orbit coupling or phonons, as the bare bands' conductivity masses, averaged over each edge's carriers at 300 K", "program": "The DFT code and BoltzTraP2 26.3.1"}, "notes": ["A carrier's mass is the harmonic mean over directions.", "The distance to the next band is the least at one k-point, among the states within 0.1 eV of the edge.", "Coordinates of k are in the reciprocal axes of the conventional cell.", "The remaining notes are on the crystal's structure and ground state.", "The gap in r²SCAN is typically 20 to 30% too narrow, by our tests."], "caution": "Some of these results are doubtful; see the notes after them.", "values": {"electron_mass_mₑ": 5.9, "electron_masses_by_direction_mₑ": {"at 3° from [101]": 2.6, "at 17° from [1−1−1]": 9.0, "at 16° from the normal to the ac plane": 46}, "electron_density_of_states_mass_mₑ": 7.3, "effective_density_of_conduction_states_at_300_K_per_cm3": 5e+20, "conduction_bottom_at": "Γ", "distance_to_the_next_conduction_band_eV": 0.05, "hole_mass_mₑ": 7.9, "hole_masses_by_direction_mₑ": {"at 20° from [101]": 4.1, "at 8° from [1−1−1]": 9.9, "at 21° from [110]": 26}, "hole_density_of_states_mass_mₑ": 8.1, "effective_density_of_valence_states_at_300_K_per_cm3": 5.7e+20, "valence_top_at": "zone-boundary point k = (0, 0.5, −0.5)", "distance_to_the_next_valence_band_eV": 1.25}, "structure": {"cell": {"a": 7.175, "b": 7.343, "c": 10.601, "alpha": 112.32, "beta": 109.23, "gamma": 91.22}, "sites": [["La", "1a", 0, 0, 0], ["La", "1a", 0.0374, 0.407, 0.4521], ["La", "1a", 0.51, 0.9926, 0.5022], ["La", "1a", 0.5639, 0.408, -0.0386], ["Ti", "1a", 0.1071, 0.5837, 0.1425], ["Ti", "1a", 0.1108, 0.0046, 0.6493], ["Ti", "1a", 0.6049, 0.5199, 0.6227], ["Ti", "1a", 0.6226, 0.0162, 0.167], ["Ti", "1a", 0.9437, 0.8636, 0.3349], ["Te", "1a", 0.442, 0.8446, 0.8251], ["Te", "1a", 0.4239, 0.3779, 0.2903], ["Te", "1a", 0.9618, 0.3713, 0.8039], ["O", "1a", 0.1002, 0.1117, 0.513], ["O", "1a", 0.0748, 0.6809, 1.0062], ["O", "1a", 0.1821, 0.9026, 0.8198], ["O", "1a", 0.1432, 0.3864, 0.249], ["O", "1a", 0.1986, 0.8205, 0.3091], ["O", "1a", 0.2228, 0.2815, 0.8207], ["O", "1a", 0.3528, 0.0995, 0.1526], ["O", "1a", 0.3341, 0.5889, 0.6706], ["O", "1a", 0.3988, -0.0229, 0.6925], ["O", "1a", 0.3797, 0.491, 0.1491], ["O", "1a", 0.4248, 0.2873, 0.4424], ["O", "1a", 0.5052, 0.7616, -0.0136], ["O", "1a", 0.515, 0.629, 0.4567], ["O", "1a", 0.6034, 0.0896, -0.0147], ["O", "1a", 0.6682, 0.9267, 0.3142], ["O", "1a", 0.6289, 0.3608, 0.7312], ["O", "1a", 0.6817, 0.3155, 0.2858], ["O", "1a", 0.6895, 0.7814, 0.7922], ["O", "1a", 0.8679, 0.0792, 0.6767], ["O", "1a", 0.8557, 0.615, 0.1734], ["O", "1a", 0.8987, 0.0298, 0.2109], ["O", "1a", 0.8325, 0.4828, 0.5964], ["O", "1a", 0.9382, 0.3178, 0.9635], ["O", "1a", 0.9902, 0.7647, 0.4844]], "relaxed_in": "r²SCAN", "starting_structure": "a calculated one from the Materials Project"}, "ground_state": {"method": "r²SCAN", "program": "dft", "energy_above_hull_meV_per_atom": 7, "magnetic_order": "none"}, "notes_on_the_results": {"notes": ["The remaining notes are on the crystal's structure and ground state.", "The crystal's relaxation moved far from the starting structure."], "on_the_method": {"known_error": "We have no test on bands as narrow as its electrons' and holes', whose masses depend strongly on the functional, and whose real carriers often hop as small polarons."}}, "run_times": {"this_property": ["r²SCAN single point with band energies, 4 runs (36 atoms, 30 k-points): from 42 s (bands at 61 k-points) to 4.2 min (bands at 320 k-points) on 16 vCPUs (AMD EPYC), summing to 11 min.", "BoltzTraP2, band interpolation and Boltzmann transport (36 atoms, 6 bands, 327 irreducible k-points): 3 s on 4 vCPUs (AMD EPYC).", "Together these used 2.9 vCPU-hours."]}}